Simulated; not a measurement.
{"formula": "Te", "space_group": "R-3", "property": "electric field gradients and quadrupole couplings", "method": {"name": "r²SCAN+rVV10", "program": "dft", "known_error": "In our tests on 74 crystals, 83 quadrupole couplings of various elements lay typically 10% from the measured ones, and within 25% four times in five, though small ones can be far off."}, "notes": ["The gradients are for atoms at rest. Vzz is the tensor's principal value of largest size.", "Spin–orbit coupling is left out, which can move the gradients at and beside Te. In our tests it moved some heavy elements' by next to nothing, and Bi's in Bi₂Se₃ by over half.", "The remaining notes are on the crystal's structure and ground state.", "Without spin–orbit coupling, a narrow gap in r²SCAN+rVV10 of a compound of Sb, Te, Hg or Tl can be too wide as well as too narrow."], "structure": {"cell": {"a": 12.228, "c": 4.813}, "sites": [["Te", "18f", 0.0377, 0.2191, 0.1476]], "relaxed_in": "r²SCAN+rVV10", "starting_structure": "a calculated one from the Alexandria database"}, "values": {"sites": {"Te": {"Vzz_1e21_V_per_m2": -63.4, "asymmetry": 0.58, "Vzz_axis": "at 86° to its shortest bond (to Te)"}}}, "measured": ["Measured on Te (P3121): field gradient asymmetry 0.64 (for Te, at 4.2 K, by Mössbauer spectroscopy, on a single crystal)."], "ground_state": {"method": "r²SCAN+rVV10", "program": "dft", "energy_above_hull_meV_per_atom": 27, "magnetic_order": "none"}, "notes_on_the_results": {"notes": ["By Löwdin's projections, Te's p orbital along the axis of Vzz holds 1.70 electrons, and the two across it 1.16 each on average. These counts move charge from anions to cations, so they compare only between sites with like neighbours, and to about 0.03 electron. In our tests such counts followed large changes of a gradient, but not always those of about 10%.", "The remaining notes are on the crystal's structure and ground state.", "The crystal lies 27 meV per atom above another structure of this formula, a measured one (COD 9008580) in space group P3_221, whose strongest bonds, judged by their lengths, form chains."]}, "run_times": {"this_property": ["r²SCAN+rVV10 single point with electric field gradients (6 atoms, 200 k-points): 11 s on 4 vCPUs (AMD EPYC).", "r²SCAN+rVV10 single point (6 atoms, 200 k-points): 10 s on 4 vCPUs (AMD EPYC).", "Together these used 84 vCPU-seconds."]}}